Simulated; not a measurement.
{"step": "C2H6* → C2H5* + H*", "face": "Al₃Ti(110)", "about": "Part of a network of reactions for the thermal atomic layer deposition of Al3Ti on itself. The slab was cut from the crystal at rev-vdW-DF2's lattice (a = 3.833, c = 8.610 Å), and is 8.1 Å thick, with its lowest 57% of atoms held and Al outermost. In rev-vdW-DF2 it had the lowest surface energy of 23 endings of 9 low-index faces that aren't polar, each in its smallest cell, at chemical potentials midway between those of the film's equilibria with its two neighbouring solids. In rev-vdW-DF2's tests of this slab with Cl, CO and an adatom, a finer k-mesh than the energies' moved an energy of adsorption by up to 0.03 eV (1.9%), a wider cell (where the site was the same) by 0.007 eV (0.5%), and more held layers by 0.07 eV (4.5%), where the percentages are of those energies' mean size.", "method": "Plane-wave PAW DFT in our DFT code. rev-vdW-DF2 made the structures and vibrations, from starts that learned potentials proposed, and r²SCAN+rVV10, optB88-vdW and RPBE are single points on those structures. optB88-vdW is close kin to rev-vdW-DF2, so their agreement shows little, and RPBE has no dispersion, so it binds large fragments too weakly. A star marks what is adsorbed. Each fragment is alone in its cell on a clean face, where a film that grows is crowded and rough. Energies are electronic, with no zero-point energy unless they say so. The slab is Al66Ti18, with its lowest 48 atoms held, in a cell of 1.40 nm² by 25 Å, with a dipole correction. Its k-mesh is 2×2 shifted for structures and 3×3 shifted for energies, which are extrapolated from a Gaussian smearing of 0.2 eV. Each energy had a search for lower electronic states. rev-vdW-DF2's also tested for a magnet, and the other methods have spin only where it found one. Wavenumbers are with the slab held still, so by the reduced mass the stretch of a bond to one of its atoms is too low, by up to about half where that atom is much the lighter. Reactants and products are each at their lowest found, and apart, from runs that aren't among those timed here. Free molecules and solids were relaxed in rev-vdW-DF2 too, in cells and meshes of their own, and each method has one cutoff for them and the slab. Atoms count as bonded within 1.22 times the sum of their covalent radii plus 0.1 Å, and hollows of different stacking aren't told apart.", "search": "The learned potential PET-MAD began 18 scans and 40 guesses with the bonds half made, and refined the lowest, which it also tried at 24 other places. Another learned potential climbed from 32 copies of the lowest tops. DFT tried 4 of the lowest paths, and a lower one may exist. Moves between sites and conformers are taken to be faster than the step. One calculator jumped between all these structures, which is the likely cause of any warning on its trajectory's energy.", "known_errors": ["Against 15 barriers of small molecules on Ru, Rh, Ir and NiAl, derived from measurements (three are those of functionals that match molecular beams, one of them RPBE), the mean absolute error was 0.41 eV (46% of the mean size) in rev-vdW-DF2, 0.50 (55%) in r²SCAN+rVV10, 0.35 (39%) in optB88-vdW and 0.16 (18%) in RPBE. On average rev-vdW-DF2 put the 7 from the gas 0.56 eV (77%) too low, the 5 splittings on the surface 0.29 eV (31%) too low and the 3 recombinations 0.28 eV (22%) too high. In rev-vdW-DF2, 29 differences between them of over 0.2 eV (0.87 on average) were 58% off, and 86% had the right sign. So rev-vdW-DF2 missed our pass mark (0.2 eV and 25%, with differences under 50% off and 85% right in sign). RPBE met it. Trends between faces are barely tested. No measured case had a halogen, a precursor or a large ligand, or was on Mo or a silicide.", "A random 162 steps were searched again on PET-MAD alone, about three times as hard and from another seed. In rev-vdW-DF2 its top was over 0.1 eV lower (about 14% of a typical barrier) in 24, and that much higher in 11. Only 10 of the lower ones were converged saddles that lead to the products, and those were at most 0.5 eV lower.", "As a test of the program alone, VASP made r²SCAN+rVV10 single points on the same structures for 1099 steps of smaller fragments without spin. Its barriers differed from our DFT code's by a mean 0.004 eV (0.6% of their mean size), and by at most 0.03."], "outcome": "The top is a saddle that was converged on DFT's forces, with a negative curvature along its mode. DFT relaxations from its two sides gave the structures before and after it. Those could stop at 0.05 eV/Å, so either may be a shelf and no true minimum.", "top_above_the_reactants_eV": {"rev-vdW-DF2": 1.6, "r²SCAN+rVV10": 1.63, "optB88-vdW": 1.65, "RPBE": 1.84, "range": "0.24 eV, 14% of their mean size (0.05 eV without RPBE)"}, "top_above_the_free_molecule_eV": {"rev-vdW-DF2": 1.4, "r²SCAN+rVV10": 1.43, "optB88-vdW": 1.4, "RPBE": 1.92, "range": "0.52 eV, 34% of their mean size (0.03 eV without RPBE)", "signs": "agree"}, "reaction_energy_eV": {"rev-vdW-DF2": 0.53, "r²SCAN+rVV10": 0.57, "optB88-vdW": 0.52, "RPBE": 0.79, "range": "0.27 eV, 45% of their mean size (0.05 eV without RPBE)", "signs": "agree"}, "rates": {"about": "By transition-state theory, at kT/h over the highest in free energy of the top and the two sides, with no tunnelling, diffusion or count of equivalent paths. Where two fragments meet, a constant is per site, and is to be multiplied by both coverages. The adsorbate's atoms vibrate harmonically on a rigid slab, with imaginary modes and those under 50 cm⁻¹ raised to that, which understates the entropy of what is loosely bound.", "°C": [200, 300, 400], "forward": {"rev-vdW-DF2_zero_point_change_to_the_top_eV": -0.17, "rev-vdW-DF2_prefactor_over_the_top_at_300_°C_per_s": "1.6e+11", "log10_rate_constant_per_s": {"rev-vdW-DF2": [-4.0, -1.4, 0.5], "r²SCAN+rVV10": [-4.3, -1.6, 0.3], "optB88-vdW": [-4.5, -1.8, 0.2], "RPBE": [-6.6, -3.4, -1.2], "range": [2.6, 2.0, 1.7], "range_without_RPBE": [0.5, 0.4, 0.3]}}, "backward": {"rev-vdW-DF2_zero_point_change_to_the_top_eV": -0.04, "rev-vdW-DF2_prefactor_over_the_top_at_300_°C_per_s": "9.9e+12", "log10_rate_constant_per_s": {"rev-vdW-DF2": [1.9, 3.9, 5.3], "r²SCAN+rVV10": [2.0, 4.0, 5.4], "optB88-vdW": [1.3, 3.4, 4.9], "RPBE": [2.2, 4.1, 5.5], "range": [0.9, 0.7, 0.6], "range_without_RPBE": [0.7, 0.6, 0.5]}}, "from_the_gas": {"about": "Of an ideal gas that is trapped at every collision, and then either leaves or takes this step, on 15 sites a nm².", "collisions_per_site_and_s_at_10_Pa": [15000.0, 13000.0, 12000.0], "log10_chance_per_collision": {"rev-vdW-DF2": [-15.9, -13.5, -11.7], "r²SCAN+rVV10": [-16.3, -13.8, -11.9], "optB88-vdW": [-15.9, -13.5, -11.7], "RPBE": [-21.5, -18.0, -15.6], "range": [5.6, 4.5, 3.9], "range_without_RPBE": [0.4, 0.3, 0.2]}}}, "in_rev-vdW-DF2": {"apart": {"C2H6*": "no bond to the slab", "C2H5*": "C to 1 Al", "H*": "H to 2 Al and 1 Ti"}, "along_the_path": {"before": {"eV_against_the_top_on_the_structures_mesh": -1.55, "parting_C5–H7_Å": 1.1, "bonded": "no bond to the slab"}, "top": {"eV_against_the_top_on_the_structures_mesh": 0.0, "parting_C5–H7_Å": 1.6, "bonded": "C to 1 Al; H to 2 Al"}, "after": {"eV_against_the_top_on_the_structures_mesh": -1.24, "parting_C5–H7_Å": 2.69, "bonded": "C to 1 Al; H to 2 Al and 1 Ti"}}, "at_the_top": {"bonds_to_the_slab_Å": {"C5–Al(s)": [2.22], "H7–Al(s)": [1.74, 2.01]}, "own_bonds_Å": {"C1–H2": 1.1, "C1–H3": 1.1, "C1–H4": 1.1, "C1–C5": 1.52, "C5–H6": 1.1, "C5–H8": 1.1}, "bader_charge_e": -0.91, "bader_charges_e": {"C1": 0.02, "H2": -0.01, "H3": -0.01, "H4": 0.0, "C5": -0.41, "H6": 0.01, "H7": -0.53, "H8": 0.01}, "work_function_eV": {"clean": 4.3, "with_it": 4.11}, "largest_move_of_a_slab_atom_Å": 0.18, "wavenumbers_cm-1": "1242i 41 53 129 181 221 332 615 654 860 951 1002 1094 1179 1355 1364 1430 1440 1481 2903 2913 2957 2961 2991", "structure_Å": "C1 0.00 0.00 2.90; H2 -1.02 0.27 2.57; H3 0.67 0.82 2.62; H4 -0.03 -0.05 4.01; C5 0.44 -1.32 2.30; H6 -0.11 -2.18 2.71; H7 -0.50 -1.68 1.05; H8 1.51 -1.55 2.46; Al(s) 0.81 -1.01 0.12; Al(s) -2.06 -1.06 -0.06"}}, "notes": ["No barrier was sought between the gas and its adsorbed state."], "run_times": ["a search for a fragment's poses with the learned potential PET-MAD (92 atoms): 181 s on 16 vCPUs (Intel Xeon).", "a search for a step's saddles with the learned potential PET-MAD (92 atoms): 1,509 s on 16 vCPUs (Intel Xeon).", "rev-vdW-DF2 search for a saddle and its ends in our DFT code, with the learned potential PET-MAD choosing the steps, 2 runs (92 atoms): 256 to 799 s each on 16 vCPUs (AMD EPYC, Intel Xeon).", "rev-vdW-DF2 relaxation of a slab in our DFT code (84 atoms): 22 s on 16 vCPUs (AMD EPYC).", "rev-vdW-DF2 single point on a slab in our DFT code, with a search for lower electronic states, 3 runs (84 to 92 atoms): 16 to 307 s each on 16 vCPUs (AMD EPYC, Intel Xeon).", "r²SCAN+rVV10 single point on a slab in our DFT code, with a search for lower electronic states, 2 runs (84 to 92 atoms): 87 to 118 s each on 16 vCPUs (AMD EPYC).", "optB88-vdW single point on a slab in our DFT code, with a search for lower electronic states, 2 runs (84 to 92 atoms): 23 to 39 s each on 16 vCPUs (AMD EPYC).", "RPBE single point on a slab in our DFT code, with a search for lower electronic states, 2 runs (84 to 92 atoms): 21 to 36 s each on 16 vCPUs (AMD EPYC).", "searches for saddles and their ends with a learned potential, and not DFT (92 atoms): 28 s on one shared H100.", "rev-vdW-DF2 force constants of an adsorbate by finite differences in our DFT code, 2 runs (92 atoms): 325 to 334 s each on 16 vCPUs (AMD EPYC)."]}